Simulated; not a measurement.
{"film": "amorphous Ga–Zn oxide (Ga:Zn = 5:1)", "defect": "an added O₂ molecule", "series": "O₂ molecules in amorphous Ga–Zn oxide (Ga:Zn = 5:1), from site to site", "method": "Plane-wave PAW DFT in our DFT code, at the one k-point (¼, ¼, ¼) and at the film's own fixed lattice. r²SCAN found the structures, with the middle of a smooth cutoff at 330 eV in the searches and then at 540 eV. HSE06, DD-PBE0 and HISS are single points at those structures, at 510 eV. DD-PBE0 has 1/ε∞ = 0.309 of exact exchange, by the film's calculated ε∞, and HISS is a double range-separated hybrid. An even number of electrons was relaxed without spin, and then tested for a lower magnetic state in r²SCAN, but not in the hybrids. \"HSE06, relaxed\" is no single point, but has each structure converged again in HSE06. At each charge DFT relaxed starting structures about the site. Where a first round of those gave a form of the wanted sort, with an even number of electrons, a learned potential proposed more. The lowest form of that sort was taken, which needn't be the lowest in the cell. Where hops were searched, it then settled, step by step, into any lower minimum that it reaches with its charge kept, either over less than 0.2 eV or, if that minimum is no hop away, by a way no higher than its lowest hop. The film wasn't annealed about it. The two added O stay bonded: as a molecule at 0, a superoxide at −1 and a peroxide at −2. Unlike other even forms, the molecule was relaxed with spin, as a triplet, and has to keep at least 1.4 of its spin of 2 on its own atoms. Two separate added O may lie lower, and so may the charge −4, as two oxide ions. The first starts lay within about 3.5 Å of the chosen O, and were followed wherever they relaxed to. No dispersion correction was added, which would lower a molecule's energy in the film. Its turning and rattling are treated as harmonic vibrations, which is crude in a wide void. A formation energy has the Fermi level at the same method's conduction edge, counts O from ½O₂ at rest, and has Kumagai and Oba's correction for a charge's images. A level (q/q′) is the Fermi level at which those charges' lowest forms tie. Unless they say otherwise, levels are counted from the same method's conduction edge in the perfect cell, with its atoms at rest, so a positive one is in the band. The valence edge is that cell's highest filled level, and a level under it means that the holes would rather be in the band. Two charges' forms may lie at different places, and what is calculated from both then includes the energy of that move. The edges are from a 2×2×2 mesh through Γ. Electrons that spread over more than a quarter of the atoms are the band's, and give no value. Atoms' charges and spins, lengths and harmonic wavenumbers are r²SCAN's, the last with all but the defect's own atoms held. A free energy adds the ideal gases, those atoms' modes and an O₂'s spin states, less the chosen O's three modes for each O of the film that those atoms include or replace, and no other change in the film's vibrations or edges. To see whether the glass itself had relaxed, each of r²SCAN's forms was undone and relaxed, which can miss a gain. A form one hop away wasn't, and may include one. It's the end of a hop that was recorded, and others may end lower. In, Ga and Zn count as bonded to O, F or N within 2.65, 2.35 and 2.5 Å, and to Cl within 0.35 more. Two anions are bonded within 2.1 Å, or 2.3 with Cl. A metal's count of O leaves out an added O₂. Its bond to O is broken or made if it passes that length by 0.15 Å on both sides. Coordinates are in Å from the middle of the defect's anions, or from the O that has most of a lone hole, as are a form's distances to the chosen site and to other forms. The film's change leaves out any atom that is added or taken out, with its bonds.", "film's_making": "The film is modelled by 8 cubic, periodic and stoichiometric cells of 174 atoms, with no surface and no hydrogen of their own. A learned potential cooled each from a melt, at 10 K/ps from 1,900 to 700 K, at no pressure. r²SCAN relaxed the cells to zero pressure, though a cube keeps a shear stress of about 1 GPa, and aged them: it put a vacancy (neutral, and +2) or a proton at each O, or a hydride beside each metal atom, relaxed, undid that and relaxed again, and kept any form that was over 0.04 eV lower with no O–O or metal–metal bond. A wider search can still find lower ones. A sputtered or ALD film isn't made so, and its structure may differ.", "known_errors": "At 30 sites of ten such defects in three compositions, r²SCAN's search was repeated with up to twice the starts and other random shakes. Of their 55 forms, 51 kept their energy within 0.05 eV. The other four differed by 0.3 to 0.5 eV (20 to 35% of r²SCAN's mean gap), two each way, so a search can miss a lower form. In cells four times as large, relaxed again in r²SCAN at the lower cutoff and with no new search, 55 formation energies moved by 0.13 eV, and 39 levels by 0.12 (root mean squares; both about 9% of that gap). Those of charged added O, of two holes and of two trapped electrons moved by up to 0.5. At the same structures, 16 r²SCAN levels differed in VASP by 0.04 eV, and 47 formation energies by 0.08 (root mean squares; 3 and 6% of that gap). From each method's conduction edge, 27 two-electron levels of added O, and of N, F or Cl in an O's place, lay on average 0.60 eV higher in r²SCAN than in the RPA with G₀W₀'s edge, and 0.42 higher in HSE06 (20 and 14% of G₀W₀'s gap). DD-PBE0's and HISS's differed from the RPA's by 2 and 4% of it (root mean squares).", "lab_check": "No energy or level of this defect in an amorphous film was compared with a measurement, so those and their trends with composition are unchecked. We found no sound measured energy of a peroxide of In, Ga or Zn. In crystals, the enthalpies of making Li₂O₂, SrO₂ and BaO₂ from their metals' oxides and O₂ were compared with measured ones, at 298 K and with r²SCAN's harmonic modes. HSE06's were too high by 0.29 eV for each added O (a root mean square; 49% of their size), which misses our bar of 0.2 eV, DD-PBE0's by 49%, HISS's by 41% and r²SCAN's by 27%. HSE06's changes between metals were off by 17% of the measured changes, within our bar of 50%. HSE06's gap of amorphous InGaZnO₄ is 21% under measured ones, and DD-PBE0's and HISS's are 8 to 9% over.", "cell": {"atoms": "Ga60 Zn12 O102", "side_Å": 12.89, "film's_density_g/cm³": 5.2}, "site": "cell 2, site 107, an O that was chosen beside its cell's widest void", "cell's_gap_eV": {"r²SCAN": 2.14, "HSE06": 3.33, "DD-PBE0": 4.63, "HISS": 4.25, "HSE06, relaxed": 3.37}, "calculated_static_permittivity_in_the_correction": 11.0, "charges": [{"charge": "0", "starting_structures": "28", "it_is": "a triplet O₂ molecule", "bonds": ["O–O at 1.208 Å"], "its_anions": [{"atom": "O", "its_metals_(and_how_many_O_each_has)": "none", "Bader_charge_e": -0.03, "spin": 0.93}, {"atom": "O", "its_metals_(and_how_many_O_each_has)": "none", "Bader_charge_e": -0.07, "spin": 0.86}], "from_the_chosen_site_Å": 2.64, "film's_change": {"furthest_move": "O by 0.73 Å", "move_over_0.5_Å": "1 O", "bonds_broken": "1 Ga–O", "bonds_made": "1 Ga–O"}, "its_own_atoms'_wavenumbers_cm⁻¹": [1548, 263, 224, 194, 188, 121], "formation_energy_eV": {"r²SCAN": 0.55, "HSE06": 0.99, "DD-PBE0": 0.94, "HISS": 0.88, "HSE06, relaxed": 0.97}, "to_add_for_a_free_energy_eV": {"against": "0.2 bar of O₂", "100 °C": 0.67, "250 °C": 0.92}}, {"charge": "−1", "starting_structures": "14, of which 1 shared their charge with a band, or had another spin on the molecule", "it_is": "a superoxide ion", "bonds": ["O–O at 1.331 Å"], "its_anions": [{"atom": "O", "its_metals_(and_how_many_O_each_has)": "Ga at 2.05 Å (4 O)", "Bader_charge_e": -0.37, "spin": 0.48}, {"atom": "O", "its_metals_(and_how_many_O_each_has)": "Ga at 2.07 Å (4 O), Zn at 2.38 Å (4 O)", "Bader_charge_e": -0.4, "spin": 0.43}], "from_the_chosen_site_Å": 3.5, "film's_change": {"furthest_move": "O by 1.28 Å", "move_over_0.5_Å": "4 O and 2 Zn", "bonds_broken": "2 Ga–O and 1 Zn–O", "bonds_made": "3 Ga–O and 2 Zn–O"}, "atoms_within_3.5_Å_xyz": "O 0.51 -0.07 -0.43; O -0.51 0.07 0.43; Ga 1.14 1.84 -0.85; Ga -1.92 1.27 -0.50; O -2.22 -0.38 -1.32; Zn -1.83 -1.87 0.03; O 2.12 1.54 0.70; O -0.63 2.34 -1.24; O -0.22 -2.63 1.03; Ga 3.26 0.13 0.99; O 2.95 -1.68 0.64", "its_own_atoms'_wavenumbers_cm⁻¹": [1161, 445, 356, 269, 259, 122], "highest_filled_Kohn–Sham_level,_where_it's_over_the_valence_edge_and_lies_at_the_defect,_from_the_conduction_edge_eV": {"r²SCAN": -1.81, "HSE06": -3.12, "DD-PBE0": -4.46, "HSE06, relaxed": -2.99}, "formation_energy_eV": {"r²SCAN": -0.66, "HSE06": -0.54, "DD-PBE0": -1.12, "HISS": -1.07, "HSE06, relaxed": -0.57}, "of_which_the_images'_correction_in_r²SCAN_eV": 0.05, "to_add_for_a_free_energy_eV": {"against": "0.2 bar of O₂"}}, {"charge": "−2", "starting_structures": "49", "it_is": "a peroxide ion", "bonds": ["O–O at 1.510 Å"], "its_anions": [{"atom": "O", "its_metals_(and_how_many_O_each_has)": "Ga at 1.89 Å (4 O)", "Bader_charge_e": -0.69}, {"atom": "O", "its_metals_(and_how_many_O_each_has)": "Ga at 1.94 Å (4 O), Zn at 2.16 Å (4 O)", "Bader_charge_e": -0.71}], "from_the_chosen_site_Å": 3.59, "film's_change": {"furthest_move": "O by 1.30 Å", "move_over_0.5_Å": "4 O and 2 Zn", "bonds_broken": "2 Ga–O and 2 Zn–O", "bonds_made": "3 Ga–O and 2 Zn–O"}, "atoms_within_3.5_Å_xyz": "O 0.50 -0.12 -0.55; O -0.50 0.12 0.55; Ga 1.09 1.67 -0.73; Ga -1.82 1.19 -0.38; Zn -1.66 -1.67 0.15; O -2.25 -0.38 -1.30; O -0.62 2.37 -1.15; O 2.14 1.58 0.83; O -0.16 -2.64 1.17; Ga 3.22 0.14 1.09", "its_own_atoms'_wavenumbers_cm⁻¹": [837, 524, 497, 318, 260, 178], "highest_filled_Kohn–Sham_level,_where_it's_over_the_valence_edge_and_lies_at_the_defect,_from_the_conduction_edge_eV": {"r²SCAN": -0.66, "HSE06": -1.89, "DD-PBE0": -3.23, "HISS": -2.94, "HSE06, relaxed": -1.79}, "formation_energy_eV": {"r²SCAN": -1.26, "HSE06": -1.4, "DD-PBE0": -2.51, "HISS": -2.36, "HSE06, relaxed": -1.44}, "of_which_the_images'_correction_in_r²SCAN_eV": 0.4, "to_add_for_a_free_energy_eV": {"against": "0.2 bar of O₂"}}], "between_the_charges'_forms_in_r²SCAN_Å": {"0 and −1": 2.0, "0 and −2": 2.1, "−1 and −2": 0.1}, "levels_from_the_conduction_edge_eV": {"(0/−2)": {"r²SCAN": -0.9, "HSE06": -1.19, "DD-PBE0": -1.73, "HISS": -1.62, "HSE06, relaxed": -1.21}, "(0/−1)": {"r²SCAN": -1.21, "HSE06": -1.53, "DD-PBE0": -2.06, "HISS": -1.95, "HSE06, relaxed": -1.54}, "(−1/−2)": {"r²SCAN": -0.59, "HSE06": -0.85, "DD-PBE0": -1.4, "HISS": -1.29, "HSE06, relaxed": -0.87}}, "correlation_energy_U,_the_second_electron's_level_less_the_first's_eV": {"r²SCAN": 0.62, "HSE06": 0.68, "DD-PBE0": 0.67, "HISS": 0.65, "HSE06, relaxed": 0.67}, "stablest_of_these_charges_at_the_conduction_edge,_before_any_hop": {"r²SCAN": "−2", "HSE06": "−2", "DD-PBE0": "−2", "HISS": "−2", "HSE06, relaxed": "−2"}, "those_methods_agree_on_it": true, "note_on_the_runs": "A run of rough relaxations has up to four, with the time of all and the steps of the longest.", "run_times": ["rough r²SCAN relaxations of a search, in our DFT code, 7 runs (176 atoms): 614 to 1,803 s each on 8 vCPUs (AMD EPYC, Intel Xeon).", "rough r²SCAN relaxations of a search, in our DFT code, 34 runs (174 to 176 atoms): 59 to 1,383 s each on 4 vCPUs (AMD EPYC, AMD EPYC 9755, Intel Xeon).", "relaxations with a learned potential, and not DFT, 2 runs (176 atoms): 8 s each on one shared H100.", "r²SCAN relaxation and single point, in our DFT code (176 atoms): 402 s on 16 vCPUs (AMD EPYC).", "single points in HSE06, DD-PBE0, HISS, with the search for lower states, in our DFT code, 3 runs (176 atoms): 38 to 178 s each on one H100.", "HSE06 relaxation and single point, in our DFT code, 3 runs (176 atoms): 21 to 68 s each on one H100.", "r²SCAN force constants by finite differences, in our DFT code, 4 runs (174 to 176 atoms): 356 to 1,235 s each on 8 vCPUs (AMD EPYC, AMD EPYC 9755, Intel Xeon).", "r²SCAN relaxation and single point, in our DFT code, 6 runs (174 to 176 atoms): 189 to 454 s each on 8 vCPUs (AMD EPYC, AMD EPYC 9755, Intel Xeon).", "the molecule O₂ in each method, in our DFT code (2 atoms): 44 s on one H200.", "single points in HSE06, DD-PBE0, HISS, with the search for lower states, in our DFT code (174 atoms): 733 s on 16 vCPUs (AMD EPYC).", "HSE06 relaxation and single point, in our DFT code (174 atoms): 529 s on 16 vCPUs (Intel Xeon).", "single points in r²SCAN, HSE06, DD-PBE0, HISS, with the search for lower states, in our DFT code (174 atoms): 7,914 s on 32 vCPUs (Intel Xeon).", "single points in HSE06, with the search for lower states, in our DFT code (174 atoms): 40 s on one H100."]}